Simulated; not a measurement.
{"formula": "PdPt3", "space_group": "I4/mmm", "property": "electric field gradients and quadrupole couplings", "method": {"name": "r²SCAN", "program": "our DFT code", "known_error": "These runs use our DFT code's usual PAW data, as the ground state did."}, "notes": ["The gradients are for atoms at rest. Vzz is the tensor's principal value of largest size. A coupling is the size of eQVzz/h, for the isotope's tabulated quadrupole moment Q (Stone, IAEA, INDC(NDS)-0833, 2021). A site's number counts its element's sites in the structure's order.", "Spin–orbit coupling is left out, which can move the gradients at and beside Pt. In our tests it moved some heavy elements' by next to nothing, and Bi's in Bi₂Se₃ by over half.", "The gradients are those of the magnetic state, whose order, uneven filling of the orbitals or slight distortion can give a site a gradient or an asymmetry that the structure's symmetry forbids. Where it makes a site's atoms differ, the largest is given. An NQR line leaves out the hyperfine field of that order, which would split it."], "caution": "Some of these results are doubtful; see the notes after them.", "structure": {"cell": {"a": 3.936, "c": 7.845}, "sites": [["Pd", "2a", 0, 0, 0], ["Pt", "2b", 0, 0, 0.5], ["Pt", "4d", 0, 0.5, 0.25]], "relaxed_in": "r²SCAN", "starting_structure": "a calculated one from the Materials Project"}, "values": {"sites": {"Pd": {"Vzz_1e21_V_per_m2": 0.51, "asymmetry": 0.0, "isotope": "105Pd", "quadrupole_coupling_size_MHz": 8.17, "highest_NQR_line_MHz": 2.45}, "Pt1": {"Vzz_1e21_V_per_m2": 1.97, "asymmetry": 0.0, "Vzz_axis": "along c"}, "Pt2": {"Vzz_1e21_V_per_m2": -0.14, "asymmetry": 0.0, "Vzz_axis": "along c"}}}, "ground_state": {"method": "r²SCAN", "program": "our DFT code", "energy_above_hull_meV_per_atom": 0, "magnetic_order": "ferromagnetic"}, "notes_on_the_results": {"notes": ["By Löwdin's projections in our DFT code, Pt1's d orbitals hold 8.93 electrons, and dxy + dx²−y² − (dxz + dyz)/2 − dz² is +0.07, with z along the axis of Vzz; Pt2's d orbitals hold 8.94 electrons, and dxy + dx²−y² − (dxz + dyz)/2 − dz² is −0.02, with z along the axis of Vzz. These counts move charge from anions to cations, so they compare only between sites with like neighbours, and to about 0.03 electron. A positive imbalance makes Vzz more positive, but uneven p orbitals, which aren't counted, often outweigh it.", "The gradient at Pd, Pt1 and Pt2 is what is left of large parts that cancel. In our repeats of gradients over 0.3 × 10²¹ V/m² that passed our other checks, our DFT code's and VASP's sizes differed by over a quarter at 3 of 36 sites of Pd.", "At Pd, a coarser mesh of k-points may change the gradient by up to a quarter, or by 0.04 × 10²¹ V/m² where it is small.", "We haven't compared a gradient at Pt1 and Pt2 with measurement, so the known error doesn't cover it.", "The remaining notes are on the crystal's structure and ground state.", "DFT often gives a metal weak moments that the real one lacks, so this one's may not be real.", "The moments vanish in a run with spin–orbit coupling, so the magnetic order that is given may exist only without it."]}, "run_times": {"this_property": ["Our DFT code, r²SCAN single point with electric field gradients (4 atoms, 16,000 k-points, spin-polarised): 57 s on 16 vCPUs (Intel Xeon).", "Our DFT code, r²SCAN single point with electric field gradients on a coarser k-mesh as a check (4 atoms, 6,615 k-points, spin-polarised): 3.4 min on 4 vCPUs (Intel Xeon).", "Our DFT code, r²SCAN single point (4 atoms, 3,456 k-points, spin-polarised): 64 s on 4 vCPUs (AMD EPYC).", "Together these used 33 vCPU-minutes."]}}